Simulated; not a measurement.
{"formula": "Fe3Rh2Ir4", "space_group": "C2/m", "property": "Mössbauer parameters", "of": {"nucleus": "193Ir"}, "method": {"name": "r²SCAN", "program": "dft", "known_error": "These runs use the DFT code's usual PAW data, as the ground state did."}, "notes": ["The hyperfine field rests on the calculated magnetic order, leaves out its orbital and dipolar parts, which can be as large, and isn't given as a value. It has hardly been tested at this nucleus, and may be several times off.", "Spin–orbit coupling is left out, which can move the gradients at and beside Ir. In our tests it moved some heavy elements' by next to nothing, and Bi's in Bi₂Se₃ by over half.", "The gradients are those of the magnetic state, whose order, uneven filling of the orbitals or slight distortion can give a site a gradient or an asymmetry that the structure's symmetry forbids.", "The remaining notes are on the crystal's structure and ground state.", "r²SCAN puts the magnetic metals Cr, Fe and Co too low in energy beside many of their compounds, so one that has been made can seem unstable, most of all where that element is among its competing phases.", "r²SCAN can give a metal moments that are too large, or that the real one lacks, and can choose the wrong order."], "structure": {"cell": {"a": 8.472, "b": 3.795, "c": 8.002, "beta": 109.17}, "sites": [["Fe", "2a", 0, 0, 0], ["Fe", "4i", 0.3368, 0, 0.4404], ["Rh", "4i", 0.3314, 0, 0.7749], ["Ir", "4i", 0.0055, 0, 0.3378], ["Ir", "4i", 0.3353, 0, 0.112]], "relaxed_in": "r²SCAN", "starting_structure": "a calculated one from the Alexandria database"}, "values": {"sites": {"Ir1": {"isomer_shift_mm_per_s": 0.65, "quadrupole_splitting_mm_per_s": 0.37, "Vzz_1e21_V_per_m2": 2.39, "asymmetry": 0.19, "Vzz_axis": "at 80° to its shortest bond (to Ir)", "contact_hyperfine_field_T": null}, "Ir2": {"isomer_shift_mm_per_s": 0.54, "quadrupole_splitting_mm_per_s": 1.2, "Vzz_1e21_V_per_m2": 7.52, "asymmetry": 0.44, "Vzz_axis": "at 40° to its shortest bond (to Fe)", "contact_hyperfine_field_T": null}}, "mean_isomer_shift_mm_per_s": 0.59}, "ground_state": {"method": "r²SCAN", "program": "dft", "energy_above_hull_meV_per_atom": 70, "magnetic_order": "antiferromagnetic", "kind_of_order_is_decided_in_this_method": false}, "notes_on_the_results": {"notes": ["The parameters are for atoms at rest. Velocities are for the γ ray of 73 keV. The splitting has the sign of eQVzz, for the ground level's tabulated quadrupole moment Q of +751 mb (Stone, IAEA, INDC(NDS)-0833, 2021). A site's number counts its element's sites in the structure's order.", "At Ir1 the calculation gives a contact hyperfine field of size 43.0 T.", "At Ir2 the calculation gives a contact hyperfine field of size 27.7 T.", "By Löwdin's projections in the DFT code, Ir1's d orbitals hold 8.00 electrons, and dxy + dx²−y² − (dxz + dyz)/2 − dz² is −0.04, with z along the axis of Vzz; Ir2's d orbitals hold 7.95 electrons, and dxy + dx²−y² − (dxz + dyz)/2 − dz² is −0.06, with z along the axis of Vzz. These counts move charge from anions to cations, so they compare only between sites with like neighbours, and to about 0.03 electron. A positive imbalance makes Vzz more positive, but uneven p orbitals, which aren't counted, often outweigh it.", "The isomer shift is against Ir metal, from the density at the nucleus by a straight line that is fitted to the measured shifts of 7 sites. So few sites make the known error itself unsure, and five of them are complex ions, which we calculated in salts of our own choice."]}, "run_times": {"this_property": ["r²SCAN single point with electric field gradients (18 atoms, 784 k-points, spin-polarised): 3.8 min on 16 vCPUs (Intel Xeon).", "r²SCAN single point with electric field gradients on a coarser k-mesh as a check (18 atoms, 378 k-points, spin-polarised): 87 s on 16 vCPUs (Intel Xeon).", "r²SCAN single point (18 atoms, 378 k-points, spin-polarised): 65 s on 16 vCPUs (AMD EPYC).", "Together these used 1.7 vCPU-hours."]}}